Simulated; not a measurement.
{"material": "amorphous SiO₂/largely crystalline HfO₂ with an oxide layer of 75% Zr and 25% Lu", "family": "dipole layers between amorphous silica and largely crystalline hafnia", "design": {"dopant": "Zr", "codopant": "Lu", "share": 25}, "added_cations_1e14_per_cm2": {"Lu": 1.81, "Zr": 5.44}, "method": "Learned potentials made this structure. NEP89 quenched the two films, and PET-MAD relaxed them, and then, with every mass set to 25 u, melted the middle of the stack at 5000 K, held it at 3200 K for 4.5 ps, cooled it to 1400 K in 9 ps and then to 100 K, and relaxed it. r²SCAN at 500 eV (PAW, Γ point, dipole correction) then relaxed it for up to 12 steps, towards 0.12 eV/Å. Atoms tagged 0 stayed where the potentials put them, and those tagged 2 moved as one body. The undoped stacks' and crystalline oxides' values were calculated beforehand in the DFT code, with the same PAW files. A threshold shift is the vacuum step of a blank, which is the same stack with a layer of HfO₂, less this stack's.", "check_against_measurements": "This method missed its check: for six elements, differences between mean shifts were 0.32 V off, where 0.25 was allowed and predicting no change gives 0.44. That supports a large change's direction, and not its size. The other quantities are unchecked. No measured shift was compared for Lu. No measured shift was compared for Zr.", "limits": "There is no silicon channel, gate metal or fixed charge, and the layer was put at the interface by hand. The potentials have no explicit long-range electrostatics. PET-MAD's energies favour large dipoles more than r²SCAN's do, so it probably exaggerates differences between layers. The slab's free faces can set its gap. The melt's height is fixed by an assumed volume for each oxide, which the added thickness mostly repeats.", "note": "This is one small glass. Its step scatters from glass to glass by 0.6 to 1.2 V, depending on the layer, so only the mean of many is a prediction. A state's shares are as the DFT code divides it among the atoms, and another division would give other shares.", "zero_of_the_shifts": "The blank only adds HfO₂ to HfO₂, which should shift nothing, yet its vacuum step lies 0.26 ± 0.05 V from that of the stack with no layer, for an unknown cause. So the zero of these shifts is unsure by about that much, and those from the blank were mostly more negative than the measured ones. This layer's mean shift is negative from the blank and positive from the stack with no layer, so the calculation doesn't show which way it moves a threshold.", "threshold_shift_of_all_cells_V": {"mean": -0.093, "standard_error": 0.061, "cells": 127, "mean_from_the_stack_with_no_layer": 0.165}, "r2SCAN": {"vacuum_step_hafnia_less_silica_eV": -0.265, "slab_gap_eV": 4.216, "highest_filled_state_shares": {"Si": 0.0, "O": 0.95, "Hf": 0.04, "Zr": 0.0, "Lu": 0.0}, "lowest_empty_state_shares": {"Si": 0.08, "O": 0.55, "Hf": 0.07, "Zr": 0.25, "Lu": 0.05}, "threshold_shift_V": -0.587, "largest_force_left_eV_per_angstrom": 0.041, "dopants": {"Lu": {"effective_coordination_number": 5.4, "oxygen_bond_angstrom": 2.246, "share_of_its_oxygens_on_Si": 0.1, "share_of_its_oxygens_on_Hf": 0.9}, "Zr": {"effective_coordination_number": 5.44, "oxygen_bond_angstrom": 2.093, "share_of_its_oxygens_on_Si": 0.17, "share_of_its_oxygens_on_Hf": 0.69}}, "Si_O_Si_bridges": 46, "oxygens_on_one_Si": 4, "O_O_bonds": 0}, "structure_from_the_learned_potentials": {"cell_angstrom": [10.5, 10.5, 29.0], "elements": "Si O Si O O O O O O Si O O O O Si Si O Si O Si O O O O Si O Si Si O O Si O O Si Si Si O O O Si O Si O O O Si Si Si Si O O O O O O O O O O O Si Si O O Si O O Si O O O O O O O Hf Hf O O Hf O O O Hf O O Hf O Hf O O Hf O Hf O O Hf Hf O O Hf O O Hf O O O O Hf Hf Hf O O O O O Hf O Hf O O O O O O O O Hf Hf O O O Hf Hf Hf O O O O O O Hf Hf O O O O Zr Zr O Lu O O O O O Zr O Zr O Zr O Zr Lu O O O", "tags": "00010100001101010001111001111001111101100101001000011001000111011110001111212111112121212121211111221211212122221112212222211211122122121222122211111111111111111111111", "positions_angstrom": [[9.522, 5.212, 6.363], [1.116, 10.161, 7.573], [8.882, 2.516, 6.356], [2.131, 9.407, 11.706], [2.77, 6.05, 5.53], [8.263, 3.029, 12.368], [8.828, 3.955, 5.579], [6.67, 3.954, 8.929], [2.35, 8.626, 5.648], [1.227, 9.735, 5.984], [9.648, 5.285, 12.384], [8.037, 7.234, 12.744], [7.623, 1.512, 6.089], [4.527, 8.172, 10.126], [9.323, 7.994, 6.302], [3.374, 4.408, 9.093], [2.025, 3.406, 5.268], [4.542, 7.228, 8.813], [2.175, 1.933, 7.319], [2.954, 0.11, 11.017], [8.104, 0.857, 10.973], [0.696, 1.767, 9.451], [2.31, 1.6, 11.518], [5.944, 7.46, 7.995], [6.15, 8.318, 6.615], [4.532, 10.464, 11.315], [9.367, 6.83, 11.948], [10.087, 7.969, 9.42], [2.799, 0.257, 9.414], [8.635, 5.38, 7.73], [1.447, 2.0, 5.861], [6.772, 9.387, 10.133], [6.087, 2.372, 10.862], [5.458, 9.138, 11.047], [9.387, 3.894, 11.644], [1.398, 2.669, 10.588], [1.71, 0.561, 5.14], [4.221, 3.066, 9.305], [5.871, 8.612, 12.509], [3.375, 7.465, 6.099], [9.518, 6.581, 5.52], [7.177, 1.872, 11.942], [7.717, 8.217, 6.195], [4.226, 5.738, 9.442], [3.365, 7.484, 7.724], [2.111, 4.739, 6.244], [1.586, 7.844, 11.56], [8.258, 4.146, 8.706], [6.875, 0.624, 7.255], [3.033, 4.495, 7.54], [9.944, 7.774, 7.809], [6.351, 1.602, 13.296], [0.33, 3.059, 11.76], [5.924, 9.937, 6.707], [8.842, 2.826, 7.954], [9.526, 9.431, 9.898], [4.935, 7.755, 5.643], [0.576, 4.932, 6.742], [10.242, 9.147, 5.614], [1.116, 7.758, 9.96], [8.119, 10.22, 9.776], [5.765, 2.688, 9.337], [5.98, 1.523, 8.247], [9.181, 6.931, 10.324], [6.523, 7.368, 13.345], [9.057, 4.153, 10.102], [0.144, 7.738, 12.367], [1.67, 0.915, 8.471], [10.326, 1.927, 5.984], [8.086, 10.448, 8.1], [2.067, 4.029, 10.032], [2.585, 6.713, 12.099], [10.131, 1.176, 17.995], [1.243, 5.704, 16.359], [1.451, 4.715, 23.855], [0.097, 4.234, 15.695], [8.457, 6.16, 22.325], [4.627, 4.384, 15.205], [6.853, 1.188, 18.206], [10.241, 7.838, 19.761], [4.768, 9.59, 16.375], [1.368, 1.171, 20.203], [6.7, 2.324, 21.849], [10.223, 2.461, 19.613], [1.445, 2.272, 23.792], [3.267, 7.133, 14.854], [3.2, 3.567, 23.431], [1.457, 6.357, 20.202], [6.701, 3.574, 23.435], [1.374, 3.69, 19.843], [4.954, 9.966, 23.852], [3.223, 2.7, 19.692], [10.198, 7.567, 21.834], [3.176, 7.738, 19.775], [8.538, 1.138, 20.177], [8.423, 8.88, 19.967], [1.706, 10.292, 18.727], [8.408, 10.316, 18.504], [6.704, 10.294, 22.038], [8.457, 9.972, 23.849], [6.701, 2.578, 19.654], [3.204, 5.038, 22.04], [6.312, 9.119, 18.423], [6.853, 7.593, 19.713], [10.201, 10.293, 22.028], [2.44, 7.119, 18.024], [3.199, 2.317, 21.844], [1.485, 8.883, 20.185], [4.955, 0.909, 22.329], [10.204, 8.821, 23.418], [1.452, 0.906, 22.317], [10.193, 2.321, 21.838], [4.99, 6.808, 20.146], [3.628, 3.554, 13.044], [8.382, 6.28, 20.124], [8.453, 2.279, 23.801], [4.955, 6.157, 22.328], [3.628, 9.472, 18.94], [3.206, 8.82, 23.422], [6.715, 7.572, 21.843], [3.208, 7.566, 21.839], [3.206, 10.29, 22.031], [4.948, 4.718, 23.86], [0.319, 2.182, 15.038], [3.038, 4.154, 17.998], [1.454, 7.524, 23.787], [7.486, 6.977, 17.736], [1.414, 5.273, 18.42], [4.914, 4.314, 17.232], [8.464, 7.528, 23.8], [6.704, 5.045, 22.046], [6.86, 4.062, 17.833], [8.452, 0.913, 22.323], [1.454, 6.152, 22.321], [5.815, 7.96, 16.68], [4.947, 2.275, 23.805], [8.547, 3.646, 19.711], [4.96, 7.525, 23.798], [8.454, 4.722, 23.856], [10.203, 5.039, 22.035], [4.988, 1.245, 20.13], [6.71, 8.822, 23.428], [10.2, 3.568, 23.427], [1.455, 9.966, 23.842], [4.996, 3.675, 19.443], [3.056, 1.369, 18.227], [8.522, 9.69, 16.542], [4.835, 2.434, 14.503], [3.588, 5.6, 13.591], [1.485, 4.449, 14.168], [8.928, 7.529, 16.076], [8.958, 5.307, 15.932], [3.135, 1.427, 14.475], [1.84, 9.794, 16.727], [6.866, 7.681, 14.939], [10.337, 9.294, 18.375], [1.94, 7.748, 16.128], [5.504, 6.144, 13.165], [8.532, 5.096, 18.207], [4.927, 6.333, 17.184], [1.844, 2.581, 13.596], [10.344, 3.915, 17.768], [4.904, 0.407, 17.865], [10.48, 0.081, 16.062], [0.184, 8.363, 15.337], [10.127, 6.564, 18.19], [5.036, 2.178, 16.514]]}, "structure_after_r2SCAN": {"cell_angstrom": [10.5, 10.5, 29.0], "elements": "Si O Si O O O O O O Si O O O O Si Si O Si O Si O O O O Si O Si Si O O Si O O Si Si Si O O O Si O Si O O O Si Si Si Si O O O O O O O O O O O Si Si O O Si O O Si O O O O O O O Hf Hf O O Hf O O O Hf O O Hf O Hf O O Hf O Hf O O Hf Hf O O Hf O O Hf O O O O Hf Hf Hf O O O O O Hf O Hf O O O O O O O O Hf Hf O O O Hf Hf Hf O O O O O O Hf Hf O O O O Zr Zr O Lu O O O O O Zr O Zr O Zr O Zr Lu O O O", "tags": "00010100001101010001111001111001111101100101001000011001000111011110001111212111112121212121211111221211212122221112212222211211122122121222122211111111111111111111111", "positions_angstrom": [[9.522, 5.212, 6.363], [1.116, 10.161, 7.573], [8.882, 2.516, 6.356], [2.168, 9.497, 11.694], [2.77, 6.05, 5.53], [8.312, 3.036, 12.342], [8.828, 3.955, 5.579], [6.67, 3.954, 8.929], [2.35, 8.626, 5.648], [1.227, 9.735, 5.984], [9.638, 5.318, 12.397], [8.173, 7.45, 12.554], [7.623, 1.512, 6.089], [4.535, 8.217, 10.092], [9.323, 7.994, 6.302], [3.393, 4.415, 9.088], [2.025, 3.406, 5.268], [4.542, 7.228, 8.813], [2.175, 1.933, 7.319], [2.99, 0.188, 10.996], [8.159, 0.85, 10.958], [0.685, 1.763, 9.443], [2.358, 1.685, 11.473], [5.944, 7.46, 7.995], [6.15, 8.318, 6.615], [4.567, 10.546, 11.244], [9.484, 6.861, 11.884], [10.163, 8.0, 9.393], [2.818, 0.287, 9.391], [8.635, 5.38, 7.73], [1.447, 2.0, 5.861], [6.769, 9.424, 10.047], [6.145, 2.36, 10.848], [5.472, 9.209, 10.984], [9.411, 3.931, 11.633], [1.393, 2.701, 10.546], [1.71, 0.561, 5.14], [4.233, 3.073, 9.316], [5.946, 8.778, 12.445], [3.375, 7.465, 6.099], [9.518, 6.581, 5.52], [7.242, 1.868, 11.923], [7.717, 8.217, 6.195], [4.254, 5.739, 9.431], [3.365, 7.484, 7.724], [2.111, 4.739, 6.244], [1.704, 7.917, 11.464], [8.258, 4.146, 8.706], [6.875, 0.624, 7.255], [3.033, 4.495, 7.54], [9.944, 7.774, 7.809], [6.446, 1.606, 13.282], [0.368, 3.135, 11.726], [5.924, 9.937, 6.707], [8.842, 2.826, 7.954], [9.542, 9.423, 9.895], [4.935, 7.755, 5.643], [0.576, 4.932, 6.742], [10.242, 9.147, 5.614], [1.215, 7.888, 9.872], [8.145, 10.22, 9.762], [5.776, 2.685, 9.342], [5.98, 1.523, 8.247], [9.348, 6.882, 10.259], [6.697, 7.563, 13.231], [9.07, 4.172, 10.091], [0.299, 7.701, 12.296], [1.67, 0.915, 8.471], [10.326, 1.927, 5.984], [8.086, 10.448, 8.1], [2.059, 4.057, 9.986], [2.767, 6.817, 11.894], [10.365, 1.655, 17.722], [1.467, 6.169, 16.066], [1.752, 5.218, 23.578], [0.318, 4.668, 15.47], [8.757, 6.663, 22.048], [4.772, 4.699, 15.034], [7.159, 1.673, 17.959], [10.541, 8.33, 19.484], [5.096, 10.08, 16.125], [1.658, 1.656, 19.915], [7.0, 2.827, 21.572], [10.504, 2.931, 19.348], [1.746, 2.774, 23.516], [3.485, 7.505, 14.543], [3.501, 4.07, 23.154], [1.746, 6.839, 19.914], [7.002, 4.077, 23.159], [1.642, 4.181, 19.574], [5.255, 10.468, 23.575], [3.478, 3.181, 19.426], [10.499, 8.07, 21.557], [3.465, 8.188, 19.494], [8.833, 1.624, 19.916], [8.737, 9.36, 19.711], [2.022, 10.755, 18.45], [8.681, 10.797, 18.268], [7.005, 10.797, 21.762], [8.758, 10.475, 23.573], [6.984, 3.073, 19.392], [3.505, 5.541, 21.763], [6.599, 9.613, 18.217], [7.155, 8.083, 19.47], [10.502, 10.796, 21.751], [2.713, 7.582, 17.731], [3.5, 2.82, 21.567], [1.787, 9.358, 19.901], [5.255, 1.411, 22.053], [10.505, 9.324, 23.141], [1.753, 1.408, 22.04], [10.494, 2.824, 21.561], [5.287, 7.288, 19.865], [3.865, 3.741, 12.874], [8.688, 6.765, 19.865], [8.753, 2.782, 23.524], [5.255, 6.659, 22.051], [3.927, 9.917, 18.669], [3.506, 9.322, 23.145], [7.015, 8.075, 21.566], [3.509, 8.068, 21.562], [3.507, 10.793, 21.754], [5.249, 5.22, 23.583], [0.511, 2.598, 14.849], [3.308, 4.634, 17.75], [1.755, 8.027, 23.51], [7.745, 7.438, 17.522], [1.683, 5.749, 18.139], [5.184, 4.8, 17.021], [8.765, 8.031, 23.523], [7.004, 5.547, 21.769], [7.132, 4.538, 17.621], [8.753, 1.415, 22.046], [1.754, 6.654, 22.044], [6.112, 8.446, 16.472], [5.248, 2.777, 23.528], [8.837, 4.129, 19.473], [5.26, 8.028, 23.521], [8.754, 5.225, 23.58], [10.504, 5.541, 21.759], [5.291, 1.717, 19.854], [7.01, 9.325, 23.151], [10.5, 4.071, 23.15], [1.756, 10.468, 23.565], [5.258, 4.159, 19.203], [3.349, 1.831, 17.974], [8.744, 10.096, 16.314], [5.02, 2.688, 14.406], [3.788, 5.829, 13.466], [1.77, 4.778, 13.965], [9.226, 7.953, 15.883], [9.19, 5.735, 15.691], [3.296, 1.748, 14.458], [2.121, 10.24, 16.459], [7.113, 7.999, 14.758], [10.629, 9.775, 18.082], [2.216, 8.206, 15.842], [5.746, 6.296, 13.044], [8.8, 5.565, 17.992], [5.19, 6.812, 16.906], [2.069, 2.875, 13.471], [10.609, 4.38, 17.521], [5.214, 0.864, 17.665], [10.709, 0.49, 15.849], [0.442, 8.829, 15.086], [10.387, 7.055, 17.898], [5.332, 2.623, 16.378]]}, "run_times": ["melt and quench of 2 cells with the learned potential PET-MAD, 64 runs (167 atoms): 2,313 to 8,141 s each on 4 vCPUs (AMD EPYC, Intel Xeon).", "r²SCAN relaxation, 128 runs (167 atoms): 123 to 738 s each on 16 vCPUs (AMD EPYC, Intel Xeon).", "HSE06 single point, 4 runs (167 atoms): 659 to 696 s each on 16 vCPUs (AMD EPYC)."]}